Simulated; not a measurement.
{"title": "PH₂* + H* → PH* + H₂(g), at two bonded surface atoms (Ga–PH₂ and P–H) on GaP(110)", "sort": "elimination from an adsorbed fragment", "process": "epitaxy on GaP from the vapour, or its doping, pretreatment or contamination", "equation": "PH₂* + H* → PH* + H₂(g)", "surface": "GaP(110): unreconstructed, and the face of cleavage rather than the usual one of growth. It is clean but for the reacting site. The site is two bonded surface atoms (Ga and P), of which the first bears PH₂ and the second H. In the equation, * marks a group on the surface.", "series": [{"series": "elimination from an adsorbed fragment, as the reaction changes (crystal: GaP; face: (110); cover of the other sites: none; site: two bonded surface atoms)", "what_changes": "the reaction", "here": "PH₂* + H* → PH* + H₂(g), at two bonded surface atoms (Ga–PH₂ and P–H)"}, {"series": "elimination from an adsorbed fragment, as the crystal changes (reaction: PH₂* + H* → PH* + H₂(g); face: (110); cover of the other sites: none; site: two bonded surface atoms)", "what_changes": "the crystal", "here": "GaP, at two bonded surface atoms (Ga–PH₂ and P–H)"}], "method": {"slab": "The slab has 5 atomic layers, and was built at the bulk's r²SCAN+rVV10 lattice constants. Its lowest layer is held, as is the underside's ending of H. The top's reconstruction and cover were chosen, and weren't tested against others. For this record DFT relaxed all but the 24 held atoms of the slab's 76 (Ga₃₀P₃₁H₁₅), in a periodic cell of 11.53 by 10.87 Å at 90° (1.25 nm²) that is 25 Å high. Any DFT that went into making the slab beforehand, as for its lattice constants, was done in our DFT code, another plane-wave PAW code.", "dft": "Plane-wave PAW DFT in VASP 6.6.1, with a cutoff of 500 eV, a 2×2 mesh of k-points shifted from Γ by 0.5 and 0.5 of a step, Gaussian smearing of 0.02 eV and a dipole correction. Each gas is one molecule in a box, at the same cutoff. The PAW datasets are VASP's Ga_d, H_GW and P_h, whose projectors are applied in real space on slabs. Structures were converged on r²SCAN+rVV10's own forces, to 0.03 eV/Å unless a doubt says otherwise, by our optimiser, in which a learned potential only chooses the next point. Each energy is then a single point from a fresh start, with its total moment held at a whole number. Where a closed shell on a slab had orbitals that polarise easily, or a narrow gap, a start with opposed moments was tried too, and a triplet if that won, if the gap was narrow or, in r²SCAN+rVV10, if one atom had filled and empty levels close together. A molecule with a small gap was tried at other total moments. Other methods began from r²SCAN+rVV10's moments, and on a slab kept an open shell's total. The lowest state is given, and that search can miss a lower one. The values in HSE06-D3(BJ), rev-vdW-DF2 and RPBE are such single points on r²SCAN+rVV10's structures, and not those methods' own minima or saddles. RPBE has no dispersion term, so can put a state that dispersion binds, as it does a large adsorbed molecule, far too high. Short launches in RPBE start each run, seed its spins, and print the charges of r²SCAN+rVV10's orbitals, which they then hold still. Their energies and forces, of which VASP can warn, aren't used.", "search": "Paths were searched with the potential PET-MAD (PET-MAD-S 1.6, learned from r²SCAN without spin), with D3(BJ) added. From 4 choices of reacting atoms it relaxed 96 poses with the bonds half made, tried to climb from 5 of them to saddles, and drove the bonds from 26 other starts, and found 1 path. The choices were of these sorts: the group's H leaves with the other site's H; the group's H leaves with the other site's H, and its P atom bonds to that site. One of the lowest paths was then tried in DFT. Each saddle has a negative curvature in DFT, and was followed down on both sides. A lower path, or another reaction altogether, may exist.", "zero_point_terms": "They are harmonic, from the vibrations of 8 atoms at and around the reacting bonds, with all the others held. Each is for r²SCAN+rVV10's own states, and needn't suit a method whose value is between others. DFT's are from central differences of 0.03 Å, which soften the turning of an X–H, so that a free H₂'s or HF's reads up to about 200i cm⁻¹. "}, "known_errors": ["This sort of step hasn't been checked against measurements. Where 17 of our saddles' energies from the gas were set against experiments, mostly for small molecules on silicon and metals, r²SCAN+rVV10 was off by 0.38 eV on average (70% of their mean size), and too low in 16. On the same structures the error was 0.30 eV (55%) in rev-vdW-DF2, 0.28 eV (51%) in RPBE. These checks, and any counts of repeated searches, are from calculations in our DFT code, another code. On our DFT code's structures for 81 cases, VASP's barriers and energies differed from that code's by a mean 0.016 eV in r²SCAN+rVV10 (1.4% of their mean size), by 0.009 eV or less in HSE06-D3(BJ) and RPBE (under 1%), and by 0.031 eV in rev-vdW-DF2 (3%). In the 38 quickest of 64 cases that were repeated whole, r²SCAN+rVV10's values differed by a median 0.013 eV (1%). But three of those searches ended with another path or site, and had values up to fourfold, or 1.5 eV, apart.", "In 94 random steps of this kind, a second search with two to four times the tries found a path more than 0.1 eV lower, or one with no barrier, in 6, where barriers averaged 1.0 eV. Six slower ones hadn't ended, and neither search can find a mechanism that wasn't among its routes.", "In our DFT code, a finer k-mesh moved barriers and reaction energies by under 0.01 eV on average (under 1%), and by 0.17 eV at most.", "Energies are electronic ones, extrapolated to no smearing, with no zero-point, thermal or entropy terms and no spin–orbit coupling. They hold for this slab and coverage, and the slab's size wasn't varied for this case."], "doubts": ["Some of these results are doubtful; see the notes after them."], "reacting_bonds": {"site_and_mechanism": "the group's H leaves with the other site's H, and its P atom bonds to that site", "bonds_to_form": ["H76–H73", "P74–P2"], "bonds_to_break": ["P74–H76", "P2–H73"]}, "outcome": "Two saddles were found on the path.", "values": [{"quantity": "barrier", "definition": "The energy of saddle 2 less that of the surface before the step. It's the path's largest rise from a minimum to a later saddle. The path itself starts 0.29 eV above the latter, and no barrier between those two was calculated.", "eV": null}, {"quantity": "reverse barrier", "definition": "The energy of saddle 2 less that of the path's end. It's the largest such rise on the way back from the path's end.", "eV": null}, {"quantity": "reaction energy", "definition": "The energy of the products apart less that of the surface before the step. It's negative where the step releases energy. The surface after was relaxed from this path's end, and may not be in its lowest form.", "eV": {"r²SCAN+rVV10": 1.18, "HSE06-D3(BJ)": 1.26, "rev-vdW-DF2": 1.0, "RPBE": 0.91}, "agreement": "The slab's 3 methods with dispersion agree on the sign, and span 0.26 eV, or 22% of r²SCAN+rVV10's value. RPBE, without dispersion, has the same sign as r²SCAN+rVV10.", "zero_point_term_to_add_eV": {"r²SCAN+rVV10": -0.16}}, {"quantity": "reaction energy to the lowest product found", "definition": "The same equation's energy, to the lowest product of a separate search over sites and conformers, which a learned potential proposed and DFT relaxed. No path to that product was calculated. This case's series take this value. Its route or site, before it relaxed: the group's H leaves with the other site's H. In it P2 is bonded to Ga4, Ga14 and Ga5; P74 is bonded to H76, P9 and Ga5.", "eV": {"r²SCAN+rVV10": 1.08, "HSE06-D3(BJ)": 1.16, "rev-vdW-DF2": 0.86, "RPBE": 0.79}, "agreement": "The slab's 3 methods with dispersion agree on the sign, and span 0.30 eV, or 28% of r²SCAN+rVV10's value. RPBE, without dispersion, has the same sign as r²SCAN+rVV10."}, {"quantity": "reaction energy before anything leaves", "definition": "The energy of the path's end less that of the surface before the step.", "eV": {"r²SCAN+rVV10": 1.14, "HSE06-D3(BJ)": 1.2, "rev-vdW-DF2": 0.97, "RPBE": 0.95}, "agreement": "The slab's 3 methods with dispersion agree on the sign, and span 0.23 eV, or 20% of r²SCAN+rVV10's value. RPBE, without dispersion, has the same sign as r²SCAN+rVV10.", "zero_point_term_to_add_eV": {"r²SCAN+rVV10": -0.13}}, {"quantity": "desorption energy of what leaves", "definition": "The energy of the products apart less that of the path's end. It includes the surface's relaxation afterwards, and no barrier to it was searched for.", "eV": {"r²SCAN+rVV10": 0.04, "HSE06-D3(BJ)": 0.06, "rev-vdW-DF2": 0.04, "RPBE": -0.04}, "agreement": "The slab's 3 methods with dispersion agree on the sign, and span 0.02 eV. RPBE, without dispersion, has the opposite sign to r²SCAN+rVV10.", "zero_point_term_to_add_eV": {"r²SCAN+rVV10": -0.03}}], "notes": ["No rate is given, since the barrier or the vibrations that were calculated don't support one.", "HSE06-D3(BJ)'s exact exchange is on VASP's coarser grid (PRECFOCK = Fast). "], "states": {"about": "All of these are r²SCAN+rVV10's, unless a key names another method. An atom's number is its place in the cell, and a bonded neighbour is any atom within about 1.3 times the sum of the covalent radii, which at a saddle can be a mere contact. Energies count from the surface before the step, with any arriving gas far away. An imaginary wavenumber is from DFT's curvature along a direction that the optimiser's model gave, so its size is roughly a lower limit. Stiff vibrations are the harmonic ones above 1300 cm⁻¹, of the atoms around the reacting bonds alone. A slab's gap and edges are those of the whole thin slab at its k-points, surface states and underside included, so they aren't the material's own. Those points omit Γ, so they can overstate even the slab's gap, and serve only to compare states. Where a molecule has no bound empty level, its LUMO is a state of its box. The dipole is the whole cell's, and is positive where its positive end is on top. Bader's charges are from VASP's smooth valence density, in basins that critic2 found, and in tests lay up to 0.23 e from those of our DFT code (about 6% of Si's, and 10% of H's). ", "in_order": [{"state": "the surface before the step", "is": "a minimum", "energy_eV": 0.0, "lengths_Å": {"H76–H73": 3.42, "P74–P2": 3.86, "P74–H76": 1.43, "P2–H73": 1.42}, "stiff_vibrations_per_cm": [2349, 2378, 2394], "bonded_neighbours_Å": {"P2": "H73 1.42, Ga4 2.33, Ga14 2.37, Ga5 2.44", "H73": "P2 1.42", "P74": "H75 1.42, H76 1.43, Ga5 2.34", "H76": "P74 1.43"}, "bader_charges_e": {"P2": -0.14, "H73": -0.42, "P74": 0.64, "H76": -0.44}, "gap_eV": {"r²SCAN+rVV10": 1.91, "HSE06-D3(BJ)": 2.38}, "band_edges_from_the_vacuum_eV": {"r²SCAN+rVV10": {"highest_filled": -5.78, "lowest_empty": -3.88}, "HSE06-D3(BJ)": {"highest_filled": -6.04, "lowest_empty": -3.66}}, "dipole_e_Å": -0.25}, {"state": "the path's start", "is": "a minimum", "energy_eV": 0.29, "lengths_Å": {"H76–H73": 3.75, "P74–P2": 3.93, "P74–H76": 1.42, "P2–H73": 1.42}, "other_bonds_since_the_reactants": "Ga11–P74 formed, and Ga5–P74 parted"}, {"state": "saddle 1", "is": "a saddle", "energy_eV": 2.63, "lengths_Å": {"H76–H73": 2.67, "P74–P2": 2.17, "P74–H76": 1.44, "P2–H73": 1.45}, "angles_deg": {"P74–H76–H73": 83, "P2–H73–H76": 77, "H76–P74–P2": 96, "H73–P2–P74": 104}, "stiff_vibrations_per_cm": [2087, 2185, 2377], "bonded_neighbours_Å": {"P2": "H73 1.45, P74 2.17, Ga4 2.35, Ga14 2.38, Ga5 2.92", "H73": "P2 1.45", "P74": "H75 1.42, H76 1.44, P2 2.17, Ga5 2.78", "H76": "P74 1.44"}, "bader_charges_e": {"P2": -0.01, "H73": -0.43, "P74": 0.91, "H76": -0.41}, "gap_eV": {"r²SCAN+rVV10": 0.98, "HSE06-D3(BJ)": 1.3}, "dipole_e_Å": 0.0}, {"state": "intermediate 1", "is": "a minimum", "energy_eV": 1.1, "lengths_Å": {"H76–H73": 3.72, "P74–P2": 2.2, "P74–H76": 1.41, "P2–H73": 1.43}, "other_bonds_since_the_reactants": "Ga5–Ga14 formed, and P2–Ga5 and P2–Ga14 parted"}, {"state": "saddle 2", "is": "a saddle", "lengths_Å": {"H76–H73": 1.29, "P74–P2": 2.17, "P74–H76": 1.65, "P2–H73": 1.62}, "angles_deg": {"P74–H76–H73": 115, "P2–H73–H76": 96, "H76–P74–P2": 68, "H73–P2–P74": 81}, "imaginary_wavenumber_per_cm": 1314, "stiff_vibrations_per_cm": [1327, 1483, 2305], "bonded_neighbours_Å": {"P2": "H73 1.62, P74 2.17, Ga4 2.34, Ga14 2.54", "H73": "P2 1.62", "P74": "H75 1.43, H76 1.65, P2 2.17, Ga5 2.39", "H76": "P74 1.65"}, "bader_charges_e": {"P2": -0.23, "H73": -0.18, "P74": 0.41, "H76": -0.05}, "gap_eV": {"r²SCAN+rVV10": 1.58, "HSE06-D3(BJ)": 1.94}, "dipole_e_Å": -0.16, "other_bonds_since_the_reactants": "P2–Ga5 parted"}, {"state": "the path's end", "is": "a minimum", "energy_eV": 1.14, "lengths_Å": {"H76–H73": 0.75, "P74–P2": 2.26, "P74–H76": 3.28, "P2–H73": 3.35}, "stiff_vibrations_per_cm": [2277, 4331], "bonded_neighbours_Å": {"P2": "P74 2.26, Ga4 2.31, Ga14 2.41", "H73": "H76 0.75", "P74": "H75 1.43, P2 2.26, Ga5 2.28", "H76": "H73 0.75"}, "bader_charges_e": {"P2": -0.55, "H73": -0.01, "P74": 0.23, "H76": 0.0}, "gap_eV": {"r²SCAN+rVV10": 1.96, "HSE06-D3(BJ)": 2.43}, "dipole_e_Å": -0.29, "other_bonds_since_the_reactants": "P2–Ga5 parted"}, {"state": "the surface after the step", "is": "a minimum", "lengths_Å": {"P74–P2": 2.26}, "stiff_vibrations_per_cm": [2277], "bonded_neighbours_Å": {"P2": "P74 2.26, Ga4 2.31, Ga14 2.41", "P74": "H75 1.43, P2 2.26, Ga5 2.28"}, "bader_charges_e": {"P2": -0.56, "P74": 0.22}, "gap_eV": {"r²SCAN+rVV10": 1.96, "HSE06-D3(BJ)": 2.43}, "band_edges_from_the_vacuum_eV": {"r²SCAN+rVV10": {"highest_filled": -5.9, "lowest_empty": -3.94}, "HSE06-D3(BJ)": {"highest_filled": -6.15, "lowest_empty": -3.72}}, "dipole_e_Å": -0.3, "other_bonds_since_the_reactants": "P2–Ga5 parted"}, {"state": "the leaving gas", "is": "a molecule of H₂", "lengths_Å": {"H76–H73": 0.74}, "stiff_vibrations_per_cm": [4378], "bonded_neighbours_Å": {"H73": "H76 0.74", "H76": "H73 0.74"}, "bader_charges_e": {"H73": -0.02, "H76": 0.02}, "homo_lumo_gap_eV": {"r²SCAN+rVV10": 10.86, "HSE06-D3(BJ)": 11.46}}]}, "structures": {"about": "Positions in Å of the reacting groups and the atoms that hold them, with the vacuum along +z. The slab is periodic in its plane, so two bonded atoms may be printed a cell apart. The minima and saddles are r²SCAN+rVV10's.", "the path's start": "P2 3.84 1.39 14.85; Ga4 1.73 2.39 14.53; Ga5 5.95 2.39 14.56; Ga11 5.77 -2.89 15.06; Ga14 3.89 -0.14 12.98; H73 3.88 0.52 15.96; P74 5.55 -1.47 16.92; H75 6.90 -1.52 17.36; H76 5.12 -2.52 17.78", "saddle 1": "P2 3.17 0.72 15.22; Ga4 1.54 2.28 14.52; Ga5 5.59 2.15 14.44; Ga11 5.79 -3.19 14.57; Ga14 3.92 -0.10 13.11; H73 2.23 -0.17 15.89; P74 4.37 1.51 16.85; H75 3.60 2.67 17.10; H76 3.72 0.76 17.90", "saddle 2": "P2 3.23 0.84 15.54; Ga4 1.59 2.21 14.59; Ga5 5.73 2.30 14.56; Ga11 5.80 -3.15 14.56; Ga14 3.95 0.10 13.22; H73 2.47 0.89 16.98; P74 4.31 2.48 16.47; H75 3.51 3.61 16.12; H76 3.18 1.84 17.48", "the path's end": "P2 3.49 0.90 15.33; Ga4 1.72 2.17 14.58; Ga5 5.95 2.59 14.81; Ga11 5.78 -3.15 14.56; Ga14 3.91 0.03 13.12; H73 1.51 1.20 18.00; P74 4.38 2.64 16.45; H75 3.64 3.71 15.87; H76 1.89 1.72 18.38"}, "notes_on_the_results": {"doubts": ["As relaxed, the path's start differs from the surface as it was built and described: it has gained 1 Ga–P bond and has lost 1 Ga–P bond."]}, "run_times": ["relaxations with the learned potential PET-MAD and D3(BJ) (76 atoms): 34 s on 8 vCPUs (AMD EPYC).", "search for the step's paths with the learned potential PET-MAD and D3(BJ) (76 atoms): 5,135 s on 16 vCPUs (AMD EPYC).", "r²SCAN+rVV10 relaxation in VASP, with the learned potential PET-MAD choosing the steps, 5 runs (74 to 76 atoms): 456 to 1,111 s each on 32 vCPUs (AMD EPYC, Intel Xeon).", "r²SCAN+rVV10 single point in VASP, after a rough start in RPBE, 10 runs (74 to 76 atoms): 347 to 3,116 s each on 32 vCPUs (AMD EPYC, Intel Xeon).", "r²SCAN+rVV10 search for saddles and their ends in VASP, with the learned potential PET-MAD choosing the steps (76 atoms): 12,819 s on 32 vCPUs (AMD EPYC).", "r²SCAN+rVV10 relaxation of a molecule in VASP, with the learned potential PET-MAD choosing the steps (2 atoms): 67 s on 8 vCPUs (AMD EPYC).", "r²SCAN+rVV10 single point of a molecule in VASP, after a rough start in RPBE (2 atoms): 101 s on 8 vCPUs (AMD EPYC).", "rev-vdW-DF2 single point of a molecule in VASP, after a rough start in RPBE (2 atoms): 31 s on 8 vCPUs (AMD EPYC).", "RPBE single point of a molecule in VASP, after a rough start in RPBE (2 atoms): 15 s on 8 vCPUs (AMD EPYC).", "HSE06-D3(BJ) single point of a molecule in VASP, after a rough start in RPBE (2 atoms): 21 s on 8 vCPUs (AMD EPYC).", "rev-vdW-DF2 single point in VASP, after a rough start in RPBE, 6 runs (74 to 76 atoms): 246 to 323 s each on 32 vCPUs (AMD EPYC, Intel Xeon).", "RPBE single point in VASP, after a rough start in RPBE, 6 runs (74 to 76 atoms): 165 to 261 s each on 32 vCPUs (AMD EPYC, Intel Xeon).", "HSE06-D3(BJ) single point in VASP, after a rough start in RPBE, 6 runs (74 to 76 atoms): 1,306 to 2,244 s each on 32 vCPUs (AMD EPYC, Intel Xeon).", "r²SCAN+rVV10 force constants by finite differences in VASP, 5 runs (74 to 76 atoms): 5,157 to 9,350 s each on 32 vCPUs (AMD EPYC, Intel Xeon).", "r²SCAN+rVV10 force constants by finite differences in VASP (2 atoms): 283 s on 8 vCPUs (Intel Xeon).", "search for the lowest product with the learned potential PET-MAD and D3(BJ) (76 atoms): 96 s on 16 vCPUs (Intel Xeon)."]}